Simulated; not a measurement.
{"formula": "RhSbSe", "space_group": "Pmn2_1", "property": "optical response and colour of a metal", "method": {"name": "r²SCAN", "program": "dft", "known_error": "In our tests on 21 metals, its reflectance near 633 nm missed the measured one by 4 percentage points in the median, but by 19 to 28 in copper, TiN and AuAl₂, and in an earlier test by 38 in VN."}, "notes": ["The spectrum is that of independent particles, without local fields or spin–orbit coupling. The free electrons' damping isn't calculated, but taken as 0.1 eV. The transitions between bands are smeared by 0.1 eV, and their lifetimes, which would smooth peaks and dips, are left out.", "A reflectance is a flat surface's at normal incidence, and the colour is that of its mirror reflection in daylight. They and ε are means over polarisations. The film is free-standing and has that mean ε, and the sunlight is AM1.5G. The sphere is far smaller than the wavelength, and a value for a range is a mean over photon energy."], "caution": "Some of these results are doubtful; see the notes after them.", "values": {"unscreened_plasma_energy_of_free_electrons_eV": null, "polarisation_of_plasmon_and_onset": "none, as they are those of the mean ε", "lowest_plasmon_eV": null, "interband_onset_eV": 0.94, "reflectance_percent": {"450 nm": 51, "550 nm": 49, "633 nm": 49, "650 nm": 49}, "permittivity_at_633_nm": {"ε1": 20, "ε2": 19}, "interband_ε2": {"0.5 eV": 0.02, "0.75 eV": 0.4, "1 eV": 1.4, "1.25 eV": 3.5, "1.5 eV": 10, "2 eV": 19, "3 eV": 21, "5 eV": 11}, "colour_CIELAB": {"L*": 76, "a*": 0, "b*": -2, "C*": 2}, "sunlight_absorbed_by_an_opaque_piece_percent": 53, "daylight_through_a_10_nm_film_percent": 20, "width_of_hyperbolic_range_eV": 0.0, "absorption_of_a_small_sphere_in_water_um2_per_um3": {"400 to 700 nm": 7.7, "700 to 1350 nm": 1.1}, "mean_interband_ε2_from_800_to_2500_nm": 2.8}, "structure": {"cell": {"a": 3.895, "b": 5.142, "c": 6.226}, "sites": [["Rh", "2a", 0, 0.2431, 0], ["Sb", "2a", 0, 0.4635, 0.372], ["Se", "2a", 0, 0.0481, 0.6276]], "relaxed_in": "r²SCAN", "starting_structure": "a calculated one from the Alexandria database"}, "ground_state": {"method": "r²SCAN", "program": "dft", "energy_above_hull_meV_per_atom": 13, "magnetic_order": "none"}, "notes_on_the_results": {"notes": ["In this method it is a semimetal, whose few free carriers depend on how the Fermi level is smeared. Their plasma energy comes out about 0.9 eV (1.0 along a, 0.7 along b and 0.9 along c), which is too rough to count as a value, and the plasmon gets none either.", "Up to 8 eV, the mean ε₂ of the transitions between bands has a local peak of 23 at 2.6 eV. It first reaches 1 at 0.94 eV.", "At 633 nm, depending on the polarisation, it reflects 52% along a, 49% along b and 47% along c, a contrast of 5 points.", "The absorption of a small sphere of it in water has no strong, clear peak between 0.5 and 5 eV, but rises to 51 μm² per μm³ by 5 eV. The sphere's plasmon needs ε₁ near −3.5 and a small ε₂.", "From 6.68 eV to 7.43 eV, ε₁ is negative for one polarisation and positive for another, and that is the widest of several such stretches. But to count as hyperbolic it has to be larger in size than ε₂ in both, and no such range is 0.05 eV wide. Within that stretch it comes nearest at 6.96 eV, where ε is 0.97 + 4.8i along a, −1.7 + 5.3i along b and 0.02 + 3.7i along c.", "The remaining notes are on the crystal's structure and ground state.", "The crystal lies 13 meV per atom above another structure of this formula, one from the Materials Project in space group P2_13."]}, "run_times": {"this_property": ["r²SCAN single point with independent-particle optics (6 atoms, 480 k-points, 240-point k-mesh for the optics, 97 bands, k·p interpolation between the k-points): 98 s on 4 vCPUs (Intel Xeon)."]}}